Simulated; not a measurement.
{"material": "Hf0.5Zr0.5O2 with uncompensated vacancies on 3.12% of the O sites, as a (001) film at +2% biaxial strain", "wanted": "its permittivity, stiffness and piezoelectric constants", "series": ["Hf0.5Zr0.5O2 with n uncompensated anion vacancies, in a cell of 32 formula units, as a (001) film at +2% strain: the number n changes", "Hf0.5Zr0.5O2 with 2 uncompensated anion vacancies, in a cell of 32 formula units, as a (001) film: the strain changes", "Fluorite oxides with 2 uncompensated anion vacancies, in a cell of 32 formula units, as a (001) film at +2% strain: the host changes"], "method": "Plane-wave PAW DFT in our DFT code, at 0 K, in a neutral periodic cell of 32 formula units, Hf16Zr16O62, with a smooth cutoff centred at 570 eV (510 in HSE06). Structures were searched with the learned potential PET-MAD, and relaxed on the forces of r²SCAN+rVV10. The cations are in one fixed quasi-random arrangement. Vacancies and guest anions are on the lowest sites that a search of each stress-free phase found. The search for the tetragonal phase leans against forms in which Hf and Zr lose their eighth bond, so such a form can lie lower. The film is a bulk cell with no surfaces, whose plane is held at this strain from the same composition's stress-free polar phase (positive is tensile). It can stretch and shear out of that plane. The other phases are clamped to that plane, each in the lowest of the orientations that fit it best. One that wasn't found may last in an orientation that fits less well. Values in r²SCAN, PBEsol and LDA are each relaxed again in that functional, on its own lattice. Gaps are between the last filled and the first empty level on four k-points that include Γ, after a search for lower electronic states, and HSE06's are on the r²SCAN+rVV10 structures. Optical permittivities and Born charges are by perturbation theory, on k-points that our DFT code refines. The ions' harmonic response, the stiffness and the Berry phases are by finite differences on the k-point (¼, ¼, ¼).", "definitions": "Permittivities are relative and at fixed strain, stiffnesses are at fixed field, and piezoelectric constants are the proper ones. All are those of one domain, with no part from moving walls, hopping defects or a change of phase. Axes 1, 2 and 3 are x, y and z, which lie along or near each cell's a, b and c. In the polar phase a is the long axis, and c points along the polarisation as counted from the fluorite structure. The tetragonal phase has a cell like the fluorite's, and its fourfold axis is that of its largest shift, which is usually a. d33f is along the normal of the film, with the plane across it clamped. A mean is a third of the trace. Stiffnesses are the slopes of the stress in the strained state, and C13 is that of σ3. The effective polar frequency is that at which one vibration with all the Born charges' strength would give the ions' part of the permittivity. The shifts are means along axis 3, for a field or a strain along it, and linearity is tested only there. Coordinations are Hoppe's effective ones.", "known_errors": ["Mean errors of r²SCAN+rVV10 against measurements at room temperature, with marks that were set beforehand: monoclinic and polar fluorites' static permittivity, 17% on 4 values (mark 25%); bulk yttria-stabilised zirconia's static permittivity, 21% on 4 values (mark 20%) and 44% on 1 change with doping, which misses; doped tetragonal and cubic films' static permittivity, 41% on 6 values (mark 25%), which misses; yttria-stabilised zirconia's optical permittivity, 9% on 1 value (mark 10%).", "For HfO2 and its alloys alone, the sizes were off by these amounts: static permittivity −31 to +145% (8 values).", "For ZrO2 and its alloys alone, the sizes were off by these amounts: static permittivity −11 to +27% (6 values); optical permittivity +9% (1 value).", "Laboratories differ by up to about half on these permittivities. Stiffnesses, piezoelectric constants, strained films and uncompensated vacancies weren't checked against measurements.", "Against denser k-meshes, in one or two doped cells, the semilocal permittivities, stiffnesses and e33 moved by 0.2% at most, and the shears' e by under 2%, but the one k-point splits tetragonal HfO2's two equal principal values by up to 6%.", "In 16 polar cells VASP, along our DFT code's patterns of shifts, differed on average by 2.9% in the ions' part of ε33, 3.7% in e33 and 0.6% in C33.", "In 3 doped hafnias, the standard deviation between two or three quasi-random arrangements was 0 to 2% in the monoclinic phase's mean static permittivity, 1 to 5% in the polar one's, 18 to 39% in the tetragonal one's and 7 to 43% in e33.", "In 5 doped zirconias, the standard deviation between two or three quasi-random arrangements was 0 to 1% in the monoclinic phase's mean static permittivity, 1 to 10% in the polar one's, 2 to 7% in the tetragonal one's and 3 to 32% in e33."], "phases": {"polar orthorhombic (Pca2₁)": {"mean_static_permittivity": {"r²SCAN+rVV10": 25.0, "r²SCAN": 26.0, "PBEsol": 26.5, "LDA": 24.7}, "static_permittivity_normal_to_the_film": {"r²SCAN+rVV10": 25.4, "r²SCAN": 26.5, "PBEsol": 26.2, "LDA": 24.2}, "static_permittivity_11_22_33": {"r²SCAN+rVV10": [21.8, 27.9, 25.4], "r²SCAN": [22.2, 29.4, 26.5], "PBEsol": [23.3, 29.9, 26.2], "LDA": [22.2, 27.6, 24.2]}, "mean_optical_permittivity": {"r²SCAN+rVV10": 5.3, "r²SCAN": 5.27, "PBEsol": 5.83, "LDA": 5.86}, "e33_C_per_m2": {"r²SCAN+rVV10": -2.45, "r²SCAN": -2.35, "PBEsol": -2.36, "LDA": -2.52}, "e31_C_per_m2": {"r²SCAN+rVV10": -2.51, "r²SCAN": -2.98, "PBEsol": -2.39, "LDA": -1.87}, "e32_C_per_m2": {"r²SCAN+rVV10": -1.88, "r²SCAN": -1.98, "PBEsol": -1.81, "LDA": -1.66}, "e15_C_per_m2": {"r²SCAN+rVV10": -0.48, "r²SCAN": -0.57, "PBEsol": -0.48, "LDA": -0.37}, "e24_C_per_m2": {"r²SCAN+rVV10": 0.51, "r²SCAN": 0.48, "PBEsol": 0.55, "LDA": 0.58}, "d33f_pm_per_V": {"r²SCAN+rVV10": -7.77, "r²SCAN": -7.27, "PBEsol": -7.82, "LDA": -8.34}, "C11_C22_C33_GPa": {"r²SCAN+rVV10": [287, 361, 316], "r²SCAN": [248, 355, 323], "PBEsol": [281, 345, 302], "LDA": [332, 365, 303]}, "C23_C13_C12_GPa": {"r²SCAN+rVV10": [103, 76, 93], "r²SCAN": [101, 63, 76], "PBEsol": [101, 79, 94], "LDA": [109, 98, 118]}, "C44_C55_C66_GPa": {"r²SCAN+rVV10": [87, 80, 113], "r²SCAN": [85, 69, 106], "PBEsol": [82, 75, 108], "LDA": [87, 87, 120]}, "gap_eV": {"r²SCAN+rVV10": 1.66, "r²SCAN": 1.64, "PBEsol": 1.35, "LDA": 1.33, "HSE06": 2.27}, "lattice_constants_A": {"r²SCAN+rVV10": [5.352, 5.142, 4.981], "r²SCAN": [5.366, 5.154, 5.002], "PBEsol": [5.343, 5.136, 4.972], "LDA": [5.299, 5.098, 4.922]}, "what_explains_them_in_r²SCAN+rVV10": {"angles_deg": [89.9, 90.1, 90.0], "volume_per_cation_site_A3": 34.27, "density_g_per_cm3": 8.036, "by_element": {"Hf": {"coordination": 6.6, "bond_A": 2.145, "bader_charge_e": 2.72, "mean_born_charge_e": 5.28, "shift_against_O_pm_per_MV_per_cm": 0.81, "shift_against_O_pm_per_percent_of_strain": -1.53}, "Zr": {"coordination": 6.3, "bond_A": 2.154, "bader_charge_e": 2.56, "mean_born_charge_e": 5.12, "shift_against_O_pm_per_MV_per_cm": 0.89, "shift_against_O_pm_per_percent_of_strain": -1.73}, "O": {"coordination": 3.4, "bond_A": 2.149, "bader_charge_e": -1.36, "mean_born_charge_e": -2.68}}, "mean_stress_in_the_plane_GPa": 8.4, "anions'_mean_polar_shift_A": 0.289, "vacancies'_and_guest_anions'_sites": [{"what": "anion vacancy", "bonded_sites": ["Zr", "Zr", "Zr", "Zr"], "nearest_vacancy_A": 3.5}, {"what": "anion vacancy", "bonded_sites": ["Hf", "Zr", "Zr", "Zr"], "nearest_vacancy_A": 3.5}], "effective_polar_frequency_per_cm": 293, "ions'_part_of_the_permittivity_33": {"linear": 20.2, "between fields of ±1 MV/cm": 20.2}, "with_the_ions_clamped": {"e33_C_per_m2": 0.6, "C33_GPa": 401}, "ions'_part_of_e33_C_per_m2": {"linear": -3.05, "between strains of ±0.5%": -3.06}}}, "tetragonal (P4₂/nmc)": {"not_found": "It relaxed to a structure nearer to the monoclinic phase. It ended 0.05 Å rms from the pure monoclinic phase, with 0 atoms over 0.7 Å from its sites, and 8% of the way to the tetragonal phase."}, "monoclinic (P2₁/c)": {"orientation": "It has its long axis (when stress-free) in the film's plane and its twofold axis in the film's plane.", "mean_static_permittivity": {"r²SCAN+rVV10": 18.7, "r²SCAN": 19.1, "PBEsol": 19.7, "LDA": 18.8}, "static_permittivity_normal_to_the_film": {"r²SCAN+rVV10": 21.4, "r²SCAN": 21.8, "PBEsol": 22.8, "LDA": 21.9}, "static_permittivity's_principal_values": {"r²SCAN+rVV10": [15.6, 18.9, 21.5], "r²SCAN": [16.0, 19.3, 21.8], "PBEsol": [16.5, 19.8, 22.8], "LDA": [15.7, 18.9, 21.9]}, "mean_optical_permittivity": {"r²SCAN+rVV10": 5.11, "r²SCAN": 5.08, "PBEsol": 5.63, "LDA": 5.69}, "gap_eV": {"r²SCAN+rVV10": 1.17, "r²SCAN": 1.17, "PBEsol": 0.84, "LDA": 0.75, "HSE06": 1.75}, "lattice_constants_A": {"r²SCAN+rVV10": [5.352, 5.142, 5.126], "r²SCAN": [5.366, 5.154, 5.141], "PBEsol": [5.343, 5.136, 5.122], "LDA": [5.299, 5.098, 5.08]}, "what_explains_them_in_r²SCAN+rVV10": {"angles_deg": [89.9, 99.5, 90.0], "volume_per_cation_site_A3": 34.79, "density_g_per_cm3": 7.917, "by_element": {"Hf": {"coordination": 6.7, "bond_A": 2.126, "bader_charge_e": 2.72, "mean_born_charge_e": 5.27, "shift_against_O_pm_per_MV_per_cm": 0.6}, "Zr": {"coordination": 6.3, "bond_A": 2.136, "bader_charge_e": 2.53, "mean_born_charge_e": 5.0, "shift_against_O_pm_per_MV_per_cm": 0.62}, "O": {"coordination": 3.4, "bond_A": 2.133, "bader_charge_e": -1.35, "mean_born_charge_e": -2.65}}, "mean_stress_in_the_plane_GPa": 0.3, "vacancies'_and_guest_anions'_sites": [{"what": "anion vacancy", "bonded_sites": ["Zr", "Zr", "Zr", "Zr"], "nearest_vacancy_A": 2.5}, {"what": "anion vacancy", "bonded_sites": ["Zr", "Zr", "Zr"], "nearest_vacancy_A": 2.5}], "effective_polar_frequency_per_cm": 351, "ions'_part_of_the_permittivity_33": {"linear": 16.1, "between fields of ±1 MV/cm": 16.1}}}}, "changes": {"from": "Hf0.5Zr0.5O2 with uncompensated vacancies on 3.12% of the O sites, as a (001) film at 0% biaxial strain", "the polar phase's static permittivity normal to the film": {"r²SCAN+rVV10": 1.8, "r²SCAN": 2.2, "PBEsol": 1.8, "LDA": 1.3, "methods_agree_on_the_sign": "yes"}, "the polar phase's e33, in C/m²": {"r²SCAN+rVV10": -0.61, "r²SCAN": -0.69, "PBEsol": -0.6, "LDA": -0.55, "methods_agree_on_the_sign": "yes"}, "the polar phase's d33 with its plane clamped, in pm/V": {"r²SCAN+rVV10": -2.54, "r²SCAN": -2.66, "PBEsol": -2.63, "LDA": -2.58, "methods_agree_on_the_sign": "yes"}}, "r²SCAN+rVV10_structure_of_the_polar_phase": {"cell_A": [[10.705, 0.0, 0.0], [0.0, 10.283, 0.0], [-0.018, 0.013, 9.963]], "fractional_positions": {"Hf": "0.9848 0.9932 0.0003; 0.9843 0.9906 0.5004; 0.0172 0.7588 0.2506; 0.9841 0.4918 0.5007; 0.0158 0.2567 0.7506; 0.7342 0.7562 0.4995; 0.7330 0.2573 0.4998; 0.5160 0.7569 0.7484; 0.5171 0.7588 0.2488; 0.4843 0.4924 0.9976; 0.4839 0.4922 0.5001; 0.5149 0.2591 0.7490; 0.2656 0.9926 0.2498; 0.2339 0.7603 0.9991; 0.2350 0.7585 0.5003; 0.2319 0.2580 0.0015", "Zr": "0.0154 0.7564 0.7499; 0.9874 0.4920 0.0058; 0.0125 0.2593 0.2544; 0.7651 0.9919 0.7486; 0.7669 0.9909 0.2521; 0.7354 0.7570 0.0001; 0.7666 0.4911 0.7522; 0.7667 0.4933 0.2490; 0.7330 0.2547 0.9993; 0.4838 0.9916 0.9985; 0.4843 0.9914 0.5004; 0.5153 0.2573 0.2496; 0.2646 0.9933 0.7490; 0.2655 0.4925 0.7490; 0.2695 0.4973 0.2476; 0.2319 0.2567 0.4973", "O": "0.8631 0.8597 0.8757; 0.8861 0.8566 0.6244; 0.8655 0.8537 0.3759; 0.8886 0.8571 0.1255; 0.9331 0.5901 0.8171; 0.8173 0.5877 0.5654; 0.9400 0.5875 0.3178; 0.8180 0.5877 0.0678; 0.8658 0.3571 0.8832; 0.8856 0.3547 0.6252; 0.8656 0.3542 0.3682; 0.9335 0.0922 0.8201; 0.8164 0.0897 0.5669; 0.9348 0.0865 0.3209; 0.8184 0.0909 0.0717; 0.6121 0.8900 0.8743; 0.6366 0.8895 0.6249; 0.6138 0.8913 0.3753; 0.6371 0.8908 0.1248; 0.6834 0.6586 0.8187; 0.5683 0.6573 0.5697; 0.6864 0.6633 0.3181; 0.5674 0.6567 0.0709; 0.6122 0.3919 0.8750; 0.6365 0.3912 0.6252; 0.6122 0.3913 0.3765; 0.6413 0.3894 0.1253; 0.6827 0.1593 0.8167; 0.5670 0.1598 0.5692; 0.6837 0.1585 0.3209; 0.5655 0.1575 0.0701; 0.3628 0.8570 0.8737; 0.3870 0.8548 0.6243; 0.3633 0.8572 0.3738; 0.3860 0.8575 0.1247; 0.4346 0.5900 0.8187; 0.3186 0.5918 0.5688; 0.4374 0.5925 0.3200; 0.3176 0.5922 0.0650; 0.3632 0.3568 0.8750; 0.3873 0.3577 0.6247; 0.3587 0.3622 0.3751; 0.3880 0.3592 0.1235; 0.4340 0.0909 0.8171; 0.3154 0.0870 0.5665; 0.4325 0.0909 0.3189; 0.3154 0.0918 0.0692; 0.1128 0.8929 0.8760; 0.1366 0.8905 0.6246; 0.1146 0.8930 0.3754; 0.1370 0.8946 0.1256; 0.1847 0.6598 0.8202; 0.0682 0.6579 0.5682; 0.1846 0.6601 0.3209; 0.0686 0.6629 0.0706; 0.1150 0.3916 0.8743; 0.1334 0.3956 0.6153; 0.1333 0.3928 0.1335; 0.1845 0.1615 0.8189; 0.0663 0.1557 0.5736; 0.1834 0.1608 0.3165; 0.0658 0.1615 0.0643"}}, "run_times": ["one phase's search with PET-MAD, and its r²SCAN+rVV10 relaxations in our DFT code, 3 runs (96 atoms): 60 to 85 s each on 4 vCPUs (AMD EPYC).", "r²SCAN+rVV10 single points in our DFT code with a vacancy on each distinct site, and relaxations with steps from PET-MAD, 4 runs (94 to 95 atoms): 2,392 to 3,809 s each on 4 vCPUs (AMD EPYC).", "r²SCAN+rVV10 single points in our DFT code with a vacancy on each distinct site, and relaxations with steps from PET-MAD, 2 runs (94 atoms): 1,527 to 1,548 s each on 8 vCPUs (AMD EPYC).", "one phase's r²SCAN+rVV10 relaxations in our DFT code as a clamped film, with starts and steps from PET-MAD, 3 runs (94 atoms): 574 to 1,356 s each on 8 vCPUs (Intel Xeon).", "r²SCAN+rVV10 relaxations and responses to fields and strains, for 2 phases, in our DFT code (94 atoms): 5,056 s on 16 vCPUs (Intel Xeon).", "the phases relaxed again in r²SCAN, in our DFT code, with steps from PET-MAD (94 atoms): 480 s on 8 vCPUs (Intel Xeon).", "r²SCAN relaxations and responses to fields and strains, for 2 phases, in our DFT code (94 atoms): 2,602 s on 16 vCPUs (Intel Xeon).", "the phases relaxed again in PBEsol, in our DFT code, with steps from PET-MAD (94 atoms): 217 s on 8 vCPUs (AMD EPYC).", "PBEsol relaxations and responses to fields and strains, for 2 phases, in our DFT code (94 atoms): 77 s on one H100.", "the phases relaxed again in LDA, in our DFT code, with steps from PET-MAD (94 atoms): 751 s on 8 vCPUs (Intel Xeon).", "LDA relaxations and responses to fields and strains, for 2 phases, in our DFT code (94 atoms): 1,532 s on 16 vCPUs (AMD EPYC).", "HSE06 single points in our DFT code, with a search for lower electronic states (94 atoms): 3,050 s on 16 vCPUs (AMD EPYC)."]}